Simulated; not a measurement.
{"formula": "CaMo3O(PO4)3", "space_group": "P2_1/m", "property": "effective masses", "method": {"name": "r²SCAN+U without spin–orbit coupling or phonons, as the bare bands' conductivity masses, averaged over each edge's carriers at 300 K", "program": "The DFT code and BoltzTraP2 26.3.1"}, "notes": ["A carrier's mass is the harmonic mean over directions.", "The distance to the next band is the least at one k-point, among the states within 0.1 eV of the edge.", "A density-of-states mass is that of one band with both spins which would hold as many carriers.", "The moments are held in their order, which a real crystal may have lost at 300 K. Another order, even of nearly the same energy, can halve or double a heavy mass.", "Values are capped at 50 mₑ. A heavier mass is only rough, and the interpolation's noise can make it far too light.", "These masses can depend strongly on the U, and with the same U two codes differed by a quarter in one of our tests. Real carriers in such a crystal may hop as small polarons, which are left out.", "Coordinates of k are in the reciprocal axes of the conventional cell.", "The remaining notes are on the crystal's structure and ground state.", "The gap in r²SCAN+U may be too narrow, but a U on Mo or W can also open a gap in a crystal that is really a metal.", "r²SCAN+U can choose the wrong magnetic order, or give one to a crystal that really has none."], "caution": "Some of these results are doubtful; see the notes after them.", "values": {"electron_mass_mₑ": 1.2, "electron_masses_by_direction_mₑ": {"along a": 0.47, "along b": 3.5, "normal to the ab plane": "over 50"}, "electron_density_of_states_mass_mₑ": 1.7, "effective_density_of_conduction_states_at_300_K_per_cm3": 5.6e+19, "conduction_bottom_at": "Γ", "distance_to_the_next_conduction_band_of_its_spin_eV": 0.06, "distance_to_the_conduction_bottom_of_the_other_spin_eV": 0.8, "hole_mass_mₑ": 3.8, "hole_masses_by_direction_mₑ": {"along b": 1.3, "across that direction": "over 50"}, "hole_density_of_states_mass_mₑ": 5.3, "effective_density_of_valence_states_at_300_K_per_cm3": 3e+20, "valence_top_at": "zone-boundary point k = (0, 0, 0.5)", "distance_to_the_next_valence_band_of_its_spin_eV": 0.88, "distance_to_the_valence_top_of_the_other_spin_eV": 0.37}, "structure": {"cell": {"a": 7.51, "b": 6.612, "c": 10.638, "beta": 99.42}, "sites": [["Ca", "2e", 0.3452, 0.25, 0.8073], ["Mo", "2a", 0, 0, 0], ["Mo", "2e", 0.3515, 0.25, 0.2108], ["Mo", "2e", 0.7617, 0.25, 0.4397], ["P", "2e", 0.2186, 0.25, 0.4989], ["P", "2e", 0.6748, 0.25, 0.1094], ["P", "2e", 0.7465, 0.25, 0.7636], ["O", "2e", 0.0295, 0.25, 0.4189], ["O", "2e", 0.1084, 0.25, 0.102], ["O", "2e", 0.3614, 0.25, 0.41], ["O", "2e", 0.4822, 0.25, 0.0343], ["O", "2e", 0.6425, 0.25, 0.2506], ["O", "2e", 0.8165, 0.25, 0.6387], ["O", "2e", 0.9173, 0.25, 0.8711], ["O", "4f", 0.2262, 0.5526, 0.9085], ["O", "4f", 0.2511, 0.0675, 0.591], ["O", "4f", 0.3745, 0.5697, 0.2158]], "relaxed_in": "r²SCAN+U (U = 2.7 eV on Mo)", "starting_structure": "a calculated one from the Alexandria database"}, "ground_state": {"method": "r²SCAN+U", "program": "dft", "energy_above_hull_meV_per_atom": 43, "magnetic_order": "ferrimagnetic", "kind_of_order_is_decided_in_this_method": false}, "notes_on_the_results": {"notes": ["Electrons, whose edge lies at Γ: 0.47 mₑ along a, 3.52 along b and 1300 normal to the ab plane, with a harmonic mean of 1.24. Their density-of-states mass, that of one band with both spins which would hold as many carriers as all their valleys do, is 1.72 mₑ. At the edge's own wavevector, the next band of its spin lies 0.15 eV higher. Among the states within 0.1 eV of the edge, that vertical distance falls to about 0.06 eV. The other spin's edge lies about 0.80 eV higher.", "The valence band comes within 0.02 eV of its top at Γ too.", "Holes, whose edge lies at the zone-boundary point k = (0, 0, 0.5): 1.28 mₑ along b and over 700 across that direction, with a harmonic mean of 3.84. Their band comes within 0.02 eV of that edge at Γ, where the gap counts as direct. Their density-of-states mass, that of one band with both spins which would hold as many carriers as all their valleys do, is 5.25 mₑ. At the edge's own wavevector, the next band of its spin lies 1.03 eV lower. Among the states within 0.1 eV of the edge, that vertical distance falls to about 0.88 eV. The other spin's edge lies about 0.37 eV lower.", "The remaining notes are on the crystal's structure and ground state.", "The magnetic order is undecided, since the lowest states are too close to rank with confidence.", "The gap depends on the order: in r²SCAN+U and on the same k-points, another state, with opposed spins and no net moment, has a gap that is 0.23 eV wider.", "A U works against bonds between atoms of Mo or W, and favours moments in their place. In this crystal, atoms of Mo or W have moments, and their polyhedra share edges or faces. Not all such neighbours really bond. But if these do, their moments, their couplings and the gap may be false, and a form with shorter bonds may be more stable. An oxide may also seem much more stable than it is: of 36 with such moments, the U lowered the energy above the hull in 28, and by over 100 meV per atom in 11."], "on_the_method": {"known_error": "We have no test on magnets or on bands as narrow as its holes', whose masses depend strongly on the functional and the U, and whose real carriers often hop as small polarons."}}, "run_times": {"this_property": ["r²SCAN+U single point with band energies, 6 runs (40 atoms, 72 k-points, spin-polarised): from 29 s (bands at 1 k-point) to 2.6 min (bands at 320 k-points) on 16 vCPUs (AMD EPYC), summing to 10 min.", "BoltzTraP2, band interpolation and Boltzmann transport (40 atoms, 5 bands, 482 irreducible k-points): 3 s on 4 vCPUs (Intel Xeon).", "Together these used 2.7 vCPU-hours."]}}